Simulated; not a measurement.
{"formula": "SnSb4O12", "space_group": "I4/mmm", "property": "Mössbauer parameters", "of": {"nucleus": "121Sb"}, "method": {"name": "r²SCAN", "program": "dft", "known_error": "In our tests its isomer shifts missed 16 measured ones by 0.5 mm/s on average, and its quadrupole couplings missed 83 measured ones of various elements, three of them Sb's, by 10% in the median."}, "notes": ["The parameters are for atoms at rest. Velocities are for the γ ray of 37.13 keV. The coupling is eQVzz, for the ground level's tabulated quadrupole moment Q of −543 mb (Stone, IAEA, INDC(NDS)-0833, 2021).", "The isomer shift is against InSb, from the density at the nucleus by a straight line that is fitted to the measured shifts of 16 sites. In our tests that line put InSb itself at +0.47 mm/s, and not at zero. How well it ranks similar crystals hasn't been tested.", "Spin–orbit coupling is left out, which can move the gradients at and beside Sn and Sb. In our tests it moved some heavy elements' by next to nothing, and Bi's in Bi₂Se₃ by over half.", "The remaining notes are on the crystal's structure and ground state.", "The gap of an oxide of Zn, Cd, In or tetravalent Sn in r²SCAN is often half the real one."], "values": {"sites": {"Sb": {"isomer_shift_mm_per_s": 8.57, "quadrupole_coupling_mm_per_s": 5.59, "Vzz_1e21_V_per_m2": -12.8, "asymmetry": 0.57, "Vzz_axis": "towards a neighbouring O"}}}, "structure": {"cell": {"a": 7.697, "c": 7.314}, "sites": [["Sn", "2a", 0, 0, 0], ["Sb", "8f", 0.25, 0.25, 0.25], ["O", "8h", 0.3061, 0.3061, 0], ["O", "16n", 0, 0.2349, 0.1779]], "relaxed_in": "r²SCAN", "starting_structure": "a calculated one from the Alexandria database"}, "ground_state": {"method": "r²SCAN", "program": "dft", "energy_above_hull_meV_per_atom": 96, "magnetic_order": "none"}, "notes_on_the_results": {"notes": ["By Löwdin's projections, Sb's valence shell holds 0.96 s and 1.71 p electrons, of which the p orbital along the axis of Vzz holds 0.57 electrons, and the two across it 0.57 each on average. These counts move charge from anions to cations, so they compare only between sites with like neighbours, and to about 0.03 electron. In our tests an imbalance of under 0.2 electron followed the gradient poorly. In a few test crystals an s electron was worth about −19 mm/s of shift, and a p electron +1."]}, "run_times": {"this_property": ["r²SCAN single point with electric field gradients (17 atoms, 192 k-points): 11 s on 4 vCPUs (AMD EPYC).", "r²SCAN single point (17 atoms, 192 k-points): 18 s on 4 vCPUs (AMD EPYC).", "Together these used 1.9 vCPU-minutes."]}}